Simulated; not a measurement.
{"formula": "BaMnN3", "space_group": "Cmcm", "property": "orbital make-up of the electronic states", "method": {"name": "r²SCAN, with Löwdin's projections of the states", "program": "our DFT code", "known_error": "In our tests on 61 crystals, our DFT code and VASP agreed within 0.05 eV on a centre and 1 point on a share nine times in ten, but another choice of orbitals often changes a share by 10 to 60% of itself, and typically moves a centre by 0.1 eV, or by 0.3 for an early metal's d and 0.7 for a metal's p."}, "notes": ["Our DFT code projects the states on free atoms' orbitals, made orthogonal by Löwdin's method, and our own script averages over energy, so counts and shares are approximate.", "A shell's centre is the mean energy of the middle 80% of its filled states, over all its element's atoms, and its marks are the means around their 10% and 90% points. Its count includes its share of the bonds, so a formally empty shell has one too.", "What a shell has below the lowest energy that is counted, as in the 2s bands of N, O and F, is left out, so its count can be short.", "Energies are from the Fermi level, and states are counted down to −12 eV, or −17 for Ba 5p. A shell may have gaps between its marks, so its centre is a mean and needn't be a level. Weight in a distant band can pull a mark far out, and the centre too.", "Densities of states are of both spins, and are converged to about 5%, except beside narrow peaks and in dips. Those at the Fermi level are averaged over about 0.1 eV, so beside a steep edge they take in its tail.", "The rest of the states lies in shells that aren't named, such as most elements' outer s, or in no orbital, as between the atoms. Most metals' empty p shells aren't projected on, so their neighbours' counts and shares take in part of that weight.", "The empty d shell of Ba is projected on for the shares, and not for the counts.", "The d shell of Ba is wide enough to take in part of the neighbours' states, so its weight at the Fermi level can be too high.", "These states are calculated without spin–orbit coupling, which would split Ba 5p.", "The remaining notes are on the crystal's structure and ground state.", "r²SCAN can give a metal moments that are too large, or that the real one lacks, and can choose the wrong order."], "caution": "The crystal's structure or ground state is in some doubt; see the notes after the results.", "structure": {"cell": {"a": 4.161, "b": 12.606, "c": 5.727}, "sites": [["Ba", "4c", 0, 0.3703, 0.25], ["Mn", "4c", 0, 0.0842, 0.25], ["N", "4a", 0, 0, 0], ["N", "8g", 0.1517, 0.6735, 0.25]], "relaxed_in": "r²SCAN", "starting_structure": "a calculated one from the Alexandria database"}, "values": {"filled_shells": {"Ba 5p": {"electrons_per_atom": 6.0, "centre_eV": -13.67, "lower_mark_eV": -14.2, "upper_mark_eV": -12.3}, "Mn 3d": {"electrons_per_atom": 5.3, "centre_eV": -3.38, "lower_mark_eV": -6.8, "upper_mark_eV": -1.0}, "N 2p": {"electrons_per_atom": 3.7, "centre_eV": -5.28, "lower_mark_eV": -8.0, "upper_mark_eV": -1.4}}, "states_at_the_fermi_level_per_eV_per_atom": 0.18, "mean_states_per_eV_per_atom_in_ranges_from_the_fermi_level": {"−1.5 to 0 eV": 0.34, "−0.3 to 0 eV": 0.16, "0 to 0.3 eV": 0.32, "0 to 1.5 eV": 0.4}, "shares_at_the_fermi_level_percent": {"Mn 3d": 45, "N 2p": 42, "Ba 5d": 6, "the rest": 7}, "states_at_the_fermi_level_per_eV_per_atom_of_its_element": {"Ba 5d": 0.055, "Mn 3d": 0.4, "N 2p": 0.12}}, "ground_state": {"method": "r²SCAN", "program": "our DFT code", "energy_above_hull_meV_per_atom": 9, "magnetic_order": "antiferromagnetic"}, "notes_on_the_results": {"notes": ["Within 1.5 eV of the Fermi level the density of states, per eV and atom and averaged over about 0.1 eV, is highest (0.58) at +1.15 eV. Within 1.5 eV of the Fermi level it is lowest (0.16) at −0.05 eV.", "The remaining notes are on the crystal's structure and ground state.", "In its magnetic order, a distortion strains the crystal by up to 0.5% and shifts atoms by up to 0.02 Å, which is averaged out in the structure that is given.", "The ground state's bands, in r²SCAN, touch or overlap only slightly, and that functional can close a real gap."]}, "run_times": {"this_property": ["Our DFT code, r²SCAN single point with density of states, 2 runs (20 atoms, 9×9×9 k-mesh, 17×17×17 k-mesh for the density of states, spin-polarised): 4.6 to 5.6 min each on 16 vCPUs (AMD EPYC).", "Of these, the runs added for the analysis of the shells (methods run: r²SCAN) used 90 vCPU-minutes.", "Of these, the runs added for the analysis of the Fermi level (methods run: r²SCAN) used 73 vCPU-minutes.", "A calculation may also rest on runs that weren't added for it."]}}